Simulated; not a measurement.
{"formula": "K3SnSb3", "space_group": "Cm", "property": "a calculation that gave no result", "of": {"calculation": "an absorption spectrum with spin–orbit coupling", "settings": {"gap": "HSE06", "wavelength": 589, "thickness": 500}}, "method": {"name": "an absorption spectrum with spin–orbit coupling, for the crystal as relaxed in r²SCAN+rVV10", "program": "dft"}, "notes": ["The remaining notes are on the crystal's structure and ground state.", "The ground state's two gaps alone don't show whether spin–orbit coupling has inverted the bands."], "caution": "The crystal's structure or ground state is in some doubt; see the notes after the results.", "structure": {"cell": {"a": 17.636, "b": 4.295, "c": 6.925, "beta": 95.69}, "sites": [["K", "2a", 0, 0, 0], ["K", "2a", 0.287, 0, 0.7401], ["K", "2a", 0.584, 0, 0.495], ["Sn", "2a", 0.2031, 0, 0.2533], ["Sb", "2a", 0.3677, 0, 0.2367], ["Sb", "2a", 0.6639, 0, 0.987], ["Sb", "2a", 0.9188, 0, 0.493]], "relaxed_in": "r²SCAN+rVV10", "starting_structure": "a calculated one from the Materials Project"}, "ground_state": {"method": "r²SCAN+rVV10", "program": "dft", "energy_above_hull_meV_per_atom": 14, "magnetic_order": "none"}, "notes_on_the_results": {"notes": ["With spin–orbit coupling r²SCAN's bands have no gap, against 0.06 eV without it, and a metal's spectrum with the coupling hasn't been set up here.", "The remaining notes are on the crystal's structure and ground state.", "In r²SCAN+rVV10, a gap as narrow as this crystal's is often half the real one, or less."]}, "run_times": {"this_calculation": ["r²SCAN single point, 2 runs (7 atoms): 5 s (36 k-points) and 9 s (162 k-points) on 4 vCPUs (AMD EPYC).", "r²SCAN single point with band energies (7 atoms, 135 k-points, bands at 158 k-points): 21 s on 16 vCPUs (Intel Xeon).", "r²SCAN single point with band energies, 3 runs (7 atoms, 135 k-points): from 18 s (bands at 37 k-points) to 44 s (bands at 32 k-points) on 4 vCPUs, summing to 95 s.", "r²SCAN+SOC single point with band energies (7 atoms, 64 k-points, with a search for the band edges over many further k-points): 20 s on 16 vCPUs (AMD EPYC).", "Together these used 18 vCPU-minutes."]}}